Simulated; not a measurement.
{"formula": "Sc5Al2Bi", "space_group": "I4/mcm", "property": "relaxed structure and formation energy", "method": {"name": "r²SCAN", "program": "our DFT code", "known_error": "On alloys and other crystals with few anions or none in our tests, it missed measured formation enthalpies by 0.05 eV per atom and volumes by 1.5% on average. Its competing phases and elements may have used any of our builds. Put on one zero, their energies agreed within 0.13 meV per atom in nine of ten, but about one magnetic run in fifty ended in another state."}, "notes": ["The values with spin–orbit coupling rest on a further run, with no atom moved. All the others leave it out. In our tests on six compounds, our DFT code and VASP differed by 0.01 eV per atom on average in the coupling's effect on the formation energy.", "The hull is built from a list of measured and predicted phases of these elements, in the same method. Most of those were relaxed by a learned potential and then loosely by DFT, which in a few left the potential's cell as it was.", "In our tests the cohesive energies of 22 transition metals missed by 0.4 eV per atom on average, and a compound carries its elements' errors in proportion.", "Without spin–orbit coupling, which lowers free atoms of Tl, Pb, Bi and Po, the cohesive energy is too high.", "The states at the Fermi level are averaged over about 0.1 eV.", "A label such as Sc1 counts that element's sites, in the structure's order.", "The formation energy is relative to hcp Sc (ferromagnetic in r²SCAN, unlike the real metal; the moments lower that metal by about 40 meV per Sc atom), fcc Al and rhombohedral Bi.", "Our list of phases has no other structure of this formula, so none was compared."], "values": {"formation_energy_eV_per_atom": -0.482, "energy_above_hull_meV_per_atom": 26, "cohesive_energy_eV_per_atom": 4.18, "band_gap_eV": 0.0, "states_at_fermi_level_per_eV_per_atom": 0.65, "unenhanced_sommerfeld_coefficient_mJ_per_K2_per_mol_of_atoms": 1.54, "density_g_per_cm3": 4.52, "volume_Å3_per_atom": 22.39, "magnetic_order": "none", "formation_energy_with_spin_orbit_eV_per_atom": -0.47, "band_gap_with_spin_orbit_eV": 0.0, "states_at_fermi_level_with_spin_orbit_per_eV_per_atom": 0.65, "dimensions_of_bonding": 3, "is_polar": false, "nearest_neighbours_Å": {"Sc–Al": 2.84, "Sc–Bi": 3.01}, "neighbours": {"Sc1": "4 Al at 2.98 Å, 2 Bi at 3.01 Å and 8 Sc at 3.41 Å", "Sc2": "3 Al (1 at 2.84 and 2 at 2.88 Å), 2 Bi at 3.18 Å and 7 Sc at 3.26 to 3.52 Å", "Al": "8 Sc (2 at 2.84, 4 at 2.88 and 2 at 2.98 Å) and 1 Al at 3.07 Å", "Bi": "10 Sc (2 at 3.01 and 8 at 3.18 Å)"}, "lowest_mixture_of_other_formulas": [{"formula": "Sc2Al", "space_group": "P6_3/mmc", "share_of_atoms": 0.375, "formation_energy_eV_per_atom": -0.376, "structure_is_from": "the Materials Project"}, {"formula": "Sc2Bi", "space_group": "P4/nmm", "share_of_atoms": 0.375, "formation_energy_eV_per_atom": -0.66, "structure_is_by_analogy": true}, {"formula": "ScAl", "space_group": "Pbam", "share_of_atoms": 0.25, "formation_energy_eV_per_atom": -0.479, "structure_is_from": "OQMD"}], "energy_above_that_mixture_meV_per_atom": 26}, "structure": {"cell": {"a": 7.714, "c": 12.04}, "sites": [["Sc", "4c", 0, 0, 0], ["Sc", "16l", 0.1544, 0.6544, 0.1461], ["Al", "8h", 0.3593, 0.8593, 0], ["Bi", "4a", 0, 0, 0.25]], "relaxed_in": "r²SCAN", "before_relaxation": {"source": "a calculated one from the Alexandria database", "space_group": "I4/mcm", "cell": {"a": 7.729, "c": 12.055}, "sites": [["Sc", "4c", 0, 0, 0], ["Sc", "16l", 0.1534, 0.6534, 0.1464], ["Al", "8h", 0.3574, 0.8574, 0], ["Bi", "4a", 0, 0, 0.25]]}}, "notes_on_the_results": {"notes": ["DFT reaches this structure both by itself and after a learned potential has taken the relaxation's first steps. No distortion of lower symmetry was looked for, except any that an order of spins or orbitals brings, so the crystal may be unstable against one.", "No lower state came from starting with parallel or opposed spins."]}, "run_times": {"relaxation_and_ground_state": ["The learned potential PET-MAD, first guess at the structure, which DFT may not use (16 atoms): 15 s on 4 vCPUs (Intel Xeon).", "Our DFT code, r²SCAN single point, 8 runs (16 atoms): from 14 s (5×5×5 k-mesh, light settings) to 34 s (5×5×5 k-mesh, spin-polarised, light settings) on 4 vCPUs (AMD EPYC), summing to 3.0 min.", "Our DFT code, r²SCAN single point, 4 runs (spin-polarised, light settings): from 10 s (16 atoms, 5×5×5 k-mesh) to 27 s (32 atoms, 64 k-points) on 16 vCPUs (AMD EPYC), summing to 72 s.", "Our DFT code, r²SCAN relaxation, 4 runs (16 atoms): from 8 s (75 k-points, 3 steps) to 44 s (5×5×5 k-mesh, spin-polarised, 9 steps) on 16 vCPUs (AMD EPYC), summing to 89 s.", "Our DFT code, r²SCAN single point with band energies (16 atoms, 5×5×5 k-mesh, bands at 70 k-points): 8 s on 16 vCPUs (AMD EPYC).", "Our DFT code, r²SCAN single point with density of states (16 atoms, 75 k-points, 600-point k-mesh for the density of states): 10 s on 16 vCPUs (AMD EPYC).", "Our DFT code, r²SCAN+SOC single point with density of states (16 atoms, 75 k-points, 600-point k-mesh for the density of states): 31 s on 16 vCPUs (AMD EPYC).", "Together these used 69 vCPU-minutes."]}}